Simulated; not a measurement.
{"step": "MoOF3* → MoF3* + O*", "face": "Mo(321)", "about": "Part of a network of reactions for the thermal atomic layer deposition of Mo on itself. The slab was cut from the crystal at rev-vdW-DF2's lattice (a = 3.149 Å), and is 8.2 Å thick, with its lowest 45% of atoms held. It has narrow (110) terraces, between close-packed steps. In rev-vdW-DF2's tests of this slab with Cl, CO and an adatom, a finer k-mesh than the energies' moved an energy of adsorption by up to 0.02 eV (0.9%), a wider cell (where the site was the same) by 0.010 eV (0.5%), and more held layers by 0.007 eV (0.4%), where the percentages are of those energies' mean size.", "method": "Plane-wave PAW DFT in our DFT code. rev-vdW-DF2 made the structures and vibrations, from starts that learned potentials proposed, and r²SCAN+rVV10, optB88-vdW and RPBE are single points on those structures. optB88-vdW is close kin to rev-vdW-DF2, so their agreement shows little, and RPBE has no dispersion, so it binds large fragments too weakly. A star marks what is adsorbed. Each fragment is alone in its cell on a clean face, where a film that grows is crowded and rough. Energies are electronic, with no zero-point energy unless they say so. The slab is Mo66, with its lowest 30 atoms held, in a cell of 1.11 nm² by 22.5 Å, with a dipole correction. Its k-mesh is 2×2 shifted for structures and 3×3 for energies, which are extrapolated from a Gaussian smearing of 0.2 eV. Each energy had a search for lower electronic states. rev-vdW-DF2's also tested for a magnet, and the other methods have spin only where it found one. Wavenumbers are with the slab held still, so by the reduced mass the stretch of a bond to one of its atoms is too low, by up to about half where that atom is much the lighter. Reactants and products are each at their lowest found, and apart, from runs that aren't among those timed here. Atoms count as bonded within 1.22 times the sum of their covalent radii plus 0.1 Å, and hollows of different stacking aren't told apart.", "search": "The learned potential PET-MAD began 18 scans and 40 guesses with the bonds half made, and refined the lowest, which it also tried at 24 other places. Another learned potential climbed from 32 copies of the lowest tops. DFT tried 3 of the lowest paths, and a lower one may exist. Moves between sites and conformers are taken to be faster than the step. One calculator jumped between all these structures, which is the likely cause of any warning on its trajectory's energy.", "known_errors": ["Against 15 barriers of small molecules on Ru, Rh, Ir and NiAl, derived from measurements (three are those of functionals that match molecular beams, one of them RPBE), the mean absolute error was 0.41 eV (46% of the mean size) in rev-vdW-DF2, 0.50 (55%) in r²SCAN+rVV10, 0.35 (39%) in optB88-vdW and 0.16 (18%) in RPBE. On average rev-vdW-DF2 put the 7 from the gas 0.56 eV (77%) too low, the 5 splittings on the surface 0.29 eV (31%) too low and the 3 recombinations 0.28 eV (22%) too high. In rev-vdW-DF2, 29 differences between them of over 0.2 eV (0.87 on average) were 58% off, and 86% had the right sign. So rev-vdW-DF2 missed our pass mark (0.2 eV and 25%, with differences under 50% off and 85% right in sign). RPBE met it. Trends between faces are barely tested. No measured case had a halogen, a precursor or a large ligand, or was on Mo or a silicide.", "In all 26 whole reactions that were checked against tabulated enthalpies (of metal halides, carbonyls and RuO₄), all four methods put the way from the gaseous precursor to the film too far uphill, by a mean 1.6 to 1.9 eV a molecule (47% to 57% of the mean size). Their spread doesn't show this error, and how it's shared among the steps is unknown.", "A random 162 steps were searched again on PET-MAD alone, about three times as hard and from another seed. In rev-vdW-DF2 its top was over 0.1 eV lower (about 14% of a typical barrier) in 24, and that much higher in 11. Only 10 of the lower ones were converged saddles that lead to the products, and those were at most 0.5 eV lower.", "As a test of the program alone, VASP made r²SCAN+rVV10 single points on the same structures for 1099 steps of smaller fragments without spin. Its barriers differed from our DFT code's by a mean 0.004 eV (0.6% of their mean size), and by at most 0.03."], "outcome": "The top is a saddle that was converged on DFT's forces, with a negative curvature along its mode. DFT relaxations from its two sides gave the structures before and after it. Those could stop at 0.05 eV/Å, so either may be a shelf and no true minimum.", "top_above_the_reactants_eV": {"rev-vdW-DF2": 0.66, "r²SCAN+rVV10": 0.68, "optB88-vdW": 0.62, "RPBE": 0.42, "range": "0.26 eV, 44% of their mean size (0.06 eV without RPBE)"}, "reaction_energy_eV": {"rev-vdW-DF2": -0.24, "r²SCAN+rVV10": -0.25, "optB88-vdW": -0.23, "RPBE": -0.45, "range": "0.22 eV, 75% of their mean size (0.02 eV without RPBE)", "signs": "agree"}, "rates": {"about": "By transition-state theory, at kT/h over the highest in free energy of the top and the two sides, with no tunnelling, diffusion or count of equivalent paths. Where two fragments meet, a constant is per site, and is to be multiplied by both coverages. The adsorbate's atoms vibrate harmonically on a rigid slab, with imaginary modes and those under 50 cm⁻¹ raised to that, which understates the entropy of what is loosely bound.", "°C": [200, 300, 400], "forward": {"rev-vdW-DF2_zero_point_change_to_the_top_eV": -0.02, "rev-vdW-DF2_prefactor_over_the_top_at_300_°C_per_s": "1.1e+13", "log10_rate_constant_per_s": {"rev-vdW-DF2": [6.3, 7.5, 8.3], "r²SCAN+rVV10": [6.0, 7.3, 8.2], "optB88-vdW": [6.7, 7.8, 8.6], "RPBE": [8.8, 9.6, 10.1], "range": [2.8, 2.3, 1.9], "range_without_RPBE": [0.7, 0.5, 0.4]}}, "backward": {"rev-vdW-DF2_zero_point_change_to_the_top_eV": -0.01, "rev-vdW-DF2_prefactor_over_the_top_at_300_°C_per_s": "4.2e+12", "log10_rate_constant_per_s": {"rev-vdW-DF2": [3.1, 4.8, 6.0], "r²SCAN+rVV10": [2.8, 4.6, 5.8], "optB88-vdW": [3.7, 5.3, 6.4], "RPBE": [3.4, 5.0, 6.2], "range": [0.9, 0.7, 0.6], "range_without_RPBE": [0.9, 0.7, 0.6]}}}, "in_rev-vdW-DF2": {"apart": {"MoOF3*": "Mo to 6 Mo; F to 1 Mo (×3); O to 3 Mo", "MoF3*": "Mo to 6 Mo; F to 1 Mo (×3)", "O*": "O to 3 Mo"}, "along_the_path": {"before": {"eV_against_the_top_on_the_structures_mesh": -0.27, "parting_Mo1–O5_Å": 2.08, "bonded": "Mo to 5 Mo; F to 1 Mo (×3); O to 2 Mo"}, "top": {"eV_against_the_top_on_the_structures_mesh": 0.0, "parting_Mo1–O5_Å": 2.75, "bonded": "Mo to 5 Mo; F to 1 Mo (×3); O to 2 Mo"}, "after": {"eV_against_the_top_on_the_structures_mesh": -0.7, "parting_Mo1–O5_Å": 3.84, "bonded": "Mo to 6 Mo; F to 1 Mo (×3); O to 2 Mo"}}, "at_the_top": {"bonds_to_the_slab_Å": {"Mo1–Mo(s)": [2.46, 2.75, 2.87, 3.07, 3.08], "F2–Mo(s)": [2.21], "F3–Mo(s)": [2.15], "F4–Mo(s)": [2.09], "O5–Mo(s)": [1.96, 1.99]}, "own_bonds_Å": {"Mo1–F2": 2.0, "Mo1–F3": 2.06, "Mo1–F4": 2.11}, "bader_charge_e": -2.02, "bader_charges_e": {"Mo1": 1.08, "F2": -0.69, "F3": -0.69, "F4": -0.69, "O5": -1.04}, "work_function_eV": {"clean": 4.45, "with_it": 4.76}, "d_band_centre_of_the_bonded_atoms_when_clean_eV": -0.18, "largest_move_of_a_slab_atom_Å": 0.19, "wavenumbers_cm-1": "124i 88 105 127 159 178 190 258 270 290 318 381 421 482 544", "structure_Å": "Mo1 0.00 0.00 0.97; F2 -0.11 1.95 1.37; F3 2.00 -0.13 1.45; F4 0.18 -1.91 1.84; O5 -2.71 0.32 1.31; Mo(s) -0.34 -0.22 -1.46; Mo(s) 0.62 2.26 -0.69; Mo(s) 2.64 0.33 -0.56; Mo(s) -2.34 -1.11 0.03; Mo(s) -0.30 -2.93 0.08; Mo(s) -4.23 0.86 0.14"}}, "run_times": ["a search for a fragment's poses with the learned potential PET-MAD (71 atoms): 429 s on 16 vCPUs (AMD EPYC).", "a search for a step's saddles with the learned potential PET-MAD (71 atoms): 353 s on 16 vCPUs (AMD EPYC).", "rev-vdW-DF2 search for a saddle and its ends in our DFT code, with the learned potential PET-MAD choosing the steps (71 atoms): 1,577 s on 16 vCPUs (Intel Xeon).", "rev-vdW-DF2 relaxation of a slab in our DFT code (66 atoms): 29 s on 16 vCPUs (AMD EPYC).", "rev-vdW-DF2 single point on a slab in our DFT code, with a search for lower electronic states, 3 runs (66 to 71 atoms): 15 to 1,077 s each on 16 vCPUs (AMD EPYC, Intel Xeon).", "r²SCAN+rVV10 single point on a slab in our DFT code, with a search for lower electronic states, 2 runs (66 to 71 atoms): 109 to 319 s each on 16 vCPUs (AMD EPYC, Intel Xeon).", "optB88-vdW single point on a slab in our DFT code, with a search for lower electronic states, 2 runs (66 to 71 atoms): 31 to 108 s each on 16 vCPUs (AMD EPYC, Intel Xeon).", "RPBE single point on a slab in our DFT code, with a search for lower electronic states, 2 runs (66 to 71 atoms): 29 to 54 s each on 16 vCPUs (AMD EPYC, Intel Xeon).", "searches for saddles and their ends with a learned potential, and not DFT (71 atoms): 28 s on one shared H100.", "rev-vdW-DF2 force constants of an adsorbate by finite differences in our DFT code (71 atoms): 422 s on 16 vCPUs (AMD EPYC)."]}